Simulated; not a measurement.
{"formula": "CsGeBr3", "space_group": "R3m", "property": "surface energy and band edges", "of": {"face": "(1 0 -1 1)", "terminations": ["Cs, with Br at 0.12 Å beneath it as cut", "2 Br, with Ge at 0.15 Å beneath it as cut"]}, "method": {"name": "r²SCAN+rVV10 on a slab", "program": "dft"}, "notes": ["The slab's two sides differ, so its energy and stress are their means, and any pair of numbers is in the order of the terminations.", "The slab is bare and stoichiometric. A learned potential (PET-OMat) chose its cut.", "The remaining notes are on the crystal's structure and ground state.", "The gap of a halide in r²SCAN+rVV10 is typically 25 to 35% too narrow, by our tests."], "caution": "Some of these results are doubtful; see the notes after them.", "structure": {"cell": {"a": 7.827, "c": 9.849}, "sites": [["Cs", "3a", 0, 0, 0], ["Ge", "3a", 0, 0, 0.4767], ["Br", "9b", 0.1606, 0.8394, 0.3423]], "relaxed_in": "r²SCAN+rVV10", "starting_structure": "a calculated one from the Materials Project", "slab": {"atoms": 20, "thickness_A": 22.3, "surface_cell": {"a": 5.59, "b": 5.59, "gamma": 91.0}}}, "values": {"mean_surface_energy_J_per_m2": null, "ionisation_energy_eV": null, "electron_affinity_eV": null}, "ground_state": {"method": "r²SCAN+rVV10", "program": "dft", "energy_above_hull_meV_per_atom": 0, "magnetic_order": "none"}, "notes_on_the_results": {"notes": ["As cut, the slab seems to have an electric field inside, from a polar cut or from charge that passes between its sides, and it wasn't relaxed. Another termination of this face needn't have one. Such a field tilts a slab's levels, and makes its energy depend on its thickness. So its figures are unreliable, and none is given as a value.", "The cut breaks 12.8 Cs–Br (3.92 to 3.96 Å) bonds per nm², besides 3.2 Ge–Br (3.05 Å) contacts, for the two new faces together."], "on_the_method": {"known_error": "None applies, since it gives no value."}}, "run_times": {"this_property": ["The learned potential PET-OMat, first guess at the structure, which DFT may not use (5 atoms): 13 s on 4 vCPUs (AMD EPYC).", "The learned potential PET-OMat, screening and relaxations of candidate slabs, 5 runs (at most 128 atoms): from 53 s (1 face) to 2.7 min (12 faces) on 16 vCPUs (AMD EPYC), summing to 6.5 min.", "r²SCAN+rVV10 relaxation in a fixed cell, 2 runs (9 k-points, cell with vacuum): 30 s (20 atoms, 6 steps) and 47 s (30 atoms, 4 steps) on 16 vCPUs.", "r²SCAN+rVV10 single point, 10 runs (cell with vacuum): from 15 s (20 atoms, 16 k-points) to 63 s (20 atoms, 100 k-points) on 16 vCPUs (Intel Xeon), summing to 5.5 min.", "r²SCAN+rVV10 single point, 7 runs: from 5 s (5 atoms, 80 k-points) to 77 s (5 atoms, 1,200 k-points) on 4 vCPUs (Intel Xeon), summing to 2.5 min.", "r²SCAN+rVV10 single point with band energies (30 atoms, 12 k-points, bands at 29 k-points, cell with vacuum): 60 s on 16 vCPUs (AMD EPYC).", "r²SCAN+rVV10 single point with band energies, 2 runs (5 atoms, bands at 1 k-point): 7 s (108 k-points) and 7 s (54 k-points) on 4 vCPUs (Intel Xeon).", "HSE06 single point with band energies (5 atoms, 108 k-points, bands at 1 k-point): 16 s on 16 vCPUs (AMD EPYC).", "HSE06 single point (20 atoms, 6 k-points, cell with vacuum): 44 s on 16 vCPUs (Intel Xeon).", "Together these used 4.3 vCPU-hours.", "These runs were for 8 cuts of its faces together."]}}